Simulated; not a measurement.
{"formula": "YOF", "space_group": "Pnma", "property": "point defect", "of": {"defect": "Ni on Y's site"}, "method": {"name": "HSE06 supercell at one k-point, with the atoms held where r²SCAN left them after a search in PBEsol, and corrected for its size", "program": "VASP 6.6.1, with our DFT code for the band gap and the permittivities, and pydefect 0.10.1 for the correction", "known_error": "Twelve levels of V to Ni in five semiconductors, none an oxide or halide, lay 0.2 eV too near the valence band on average and up to 0.75."}, "notes": ["Charges from +1 to −3 were calculated, in a supercell of 96 atoms whose images lie 11.0 Å apart. There, at one mean-value k-point, away from Γ, VASP relaxed 24 defect structures with PBEsol, and then, with r²SCAN, the best at each charge that the defect held. A relaxation stops, often at its first step in the second functional, once it is predicted to gain under 4 meV more in the first or 8 meV in the second, and that gain is counted. One that runs out of steps may have up to 50 meV left. The size correction (after Kumagai and Oba) uses a static permittivity of 8.4 to 13.8 by axis.", "VASP then ran HSE06 on five of the defect's structures and on the perfect cell, with the atoms held. Those are the states that were stable in r²SCAN or might become so, with any other spin that lay lowest in PBEsol but that neither of the two could hold, and the hybrid hasn't tested any other charge. The valence-band top is the perfect cell's highest level, moved by r²SCAN's step from its k-point to the true top, and the gap of 6.7 eV is HSE06's by our DFT code.", "Only the nearest neighbours are listed, so longer bonds may be left out.", "The remaining notes are on the crystal's structure and ground state.", "The gap in r²SCAN is typically 20 to 30% too narrow, by our tests."], "caution": "Some of these results are doubtful; see the notes after them.", "structure": {"cell": {"a": 10.961, "b": 3.697, "c": 4.064}, "sites": [["Y", "4c", 0.1014, 0.25, 0.2467], ["O", "4c", 0.0165, 0.25, 0.7449], ["F", "4c", 0.2736, 0.25, 0.5884]], "relaxed_in": "r²SCAN", "starting_structure": "a calculated one from the Alexandria database"}, "values": {"host_band_gap_eV": 6.66, "stable_charges": [0, -1, -2], "transition_levels": [{"charges": "0/-1", "above_valence_band_eV": 1.97, "below_conduction_band_eV": 4.68}, {"charges": "-1/-2", "above_valence_band_eV": 4.66, "below_conduction_band_eV": 1.99}]}, "ground_state": {"method": "r²SCAN", "program": "our DFT code", "energy_above_hull_meV_per_atom": 19, "magnetic_order": "none"}, "notes_on_the_results": {"notes": ["As the Fermi level rises through the gap, the defect's charge goes from 0 to −1, then −2. (0/−1) lies 1.97 eV above the valence-band top and 4.68 eV below the conduction-band bottom. (−1/−2) lies 4.66 eV above the valence-band top and 1.99 eV below the conduction-band bottom. No positive state was found to be stable in the gap (though the crossing (+1/0) lies only 0.02 eV inside the valence band).", "Counting from the valence-band top, the study from r²SCAN's energies, in the same gap, has (+1/0) at 0.68 eV; (0/−1) at 2.50 eV; (−1/−2) at 4.47 eV.", "At a charge of −1, with two unpaired electrons and 86% of the atoms' spin on one Ni, it has 4 O at 1.95 to 2.04 Å, where Y had 4 O at 2.23 to 2.26 Å and 3 F at 2.34 to 2.39 Å (of which 3 F are now 3.08 to 3.12 Å away), and lies 0.7 Å off the site. At a charge of −2, with one unpaired electron and 87% of the atoms' spin on one Ni, it has 4 O at 1.99 to 2.06 Å, where Y had 4 O at 2.23 to 2.26 Å and 3 F at 2.34 to 2.39 Å (of which 3 F are now 3.48 Å away), and lies 1.1 Å off the site. At a charge of 0, with one unpaired electron and 84% of the atoms' spin on one Ni, it has 4 O at 1.81 to 1.90 Å, where Y had 4 O at 2.23 to 2.26 Å and 3 F at 2.34 to 2.39 Å (of which 3 F are now 3.28 to 3.34 Å away), and lies 0.9 Å off the site.", "At a charge of +1, HSE06 leaves a force of 0.7 eV/Å, net of any in the perfect cell, on an atom of a localised state that misses being stable by 0.02 eV, so that state might gain up to some tenths of an eV by relaxing.", "At a charge of +1 at least one starting structure didn't settle, or rearranged the whole cell, and is left out. Where Ni has a partly filled d or f shell, its levels are less sure, since its structures and spins come from semilocal functionals, and a hybrid too can misplace such a shell.", "In r²SCAN another spin lay about as low at a charge of −1. The hybrid may not have been run with that spin, so such a charge may be more stable than it seems here.", "HSE06 often makes so wide a gap too narrow, by a few tenths of an eV or, in the widest, by over 2 eV, so levels may lie further from one edge or both than is given, and one just inside the true gap may be missed.", "The remaining notes are on the crystal's structure and ground state.", "The crystal lies 19 meV per atom above another structure of this formula, a measured one (COD 2106385) in space group R-3m."]}, "run_times": {"this_property": ["Our DFT code, r²SCAN single point (12 atoms, 60 k-points): 7 s on 4 vCPUs (AMD EPYC).", "Our DFT code, HSE06 single point (12 atoms, 36 k-points): 25 s on 16 vCPUs (AMD EPYC).", "Our DFT code, r²SCAN single point with band energies (12 atoms, 120 k-points, bands at 4 k-points): 13 s on 4 vCPUs (AMD EPYC).", "Our DFT code, r²SCAN DFPT Γ-point phonons, permittivity and Born charges with their ground state (12 atoms, 60 k-points, further k-points of its own for the field's response): 19 s on 16 vCPUs (AMD EPYC).", "pydefect, finite-size charge corrections, 30 runs: 2 to 4 s each on 4 vCPUs, summing to 73 s.", "Its runs, timed or not, include those on the perfect crystal, and the semilocal search for the defect's structures."]}}